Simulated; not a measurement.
{"material": "amorphous SiO₂/largely crystalline HfO₂ with an oxide layer of 75% Te and 25% Dy", "family": "dipole layers between amorphous silica and largely crystalline hafnia", "design": {"dopant": "Te", "codopant": "Dy", "share": 25}, "added_cations_1e14_per_cm2": {"Dy": 1.81, "Te": 5.44}, "method": "Learned potentials made this structure. NEP89 quenched the two films, and PET-MAD relaxed them, and then, with every mass set to 25 u, melted the middle of the stack at 5000 K, held it at 3200 K for 4.5 ps, cooled it to 1400 K in 9 ps and then to 100 K, and relaxed it. r²SCAN in our DFT code at 500 eV (PAW, Γ point, dipole correction) then relaxed it for up to 12 steps, towards 0.12 eV/Å. Atoms tagged 0 stayed where the potentials put them, and those tagged 2 moved as one body. The undoped stacks' and crystalline oxides' values were calculated beforehand in our DFT code, with the same PAW files. A threshold shift is the vacuum step of a blank, which is the same stack with a layer of HfO₂, less this stack's. The learned potential is poor for open 4f shells, so it melted Y in place of Dy, and only the DFT relaxation tells the two apart. There Dy is trivalent, with its 4f electrons held in the core, so their levels are left out of the gap.", "check_against_measurements": "This method missed its check: for six elements, differences between mean shifts were 0.32 V off, where 0.25 was allowed and predicting no change gives 0.44. That supports a large change's direction, and not its size. The other quantities are unchecked. Measured with Dy alone, in other stacks: about −0.25 V from a 1 nm cap, of which an unknown share reached the interface (Van Elshocht et al., Journal of Vacuum Science and Technology B 27, 209, 2009). No measured shift was compared for Te.", "limits": "There is no silicon channel, gate metal or fixed charge, and the layer was put at the interface by hand. The potentials have no explicit long-range electrostatics. PET-MAD's energies favour large dipoles more than r²SCAN's do, so it probably exaggerates differences between layers. The slab's free faces can set its gap. The melt's height is fixed by an assumed volume for each oxide, which the added thickness mostly repeats.", "note": "This is one small glass. Its step scatters from glass to glass by 0.6 to 1.2 V, depending on the layer, so only the mean of many is a prediction. A state's shares are as our DFT code divides it among the atoms, and another division would give other shares.", "caution": "Some of these results are doubtful; see the notes after them.", "zero_of_the_shifts": "The blank only adds HfO₂ to HfO₂, which should shift nothing, yet its vacuum step lies 0.26 ± 0.05 V from that of the stack with no layer, for an unknown cause. So the zero of these shifts is unsure by about that much, and those from the blank were mostly more negative than the measured ones.", "threshold_shift_of_all_cells_V": {"mean": -0.775, "standard_error": 0.076, "cells": 127, "mean_from_the_stack_with_no_layer": -0.503}, "r2SCAN": {"vacuum_step_hafnia_less_silica_eV": -0.406, "slab_gap_eV": 3.106, "highest_filled_state_shares": {"Si": 0.0, "O": 0.95, "Hf": 0.05, "Te": 0.0, "Dy": 0.0}, "lowest_empty_state_shares": {"Si": 0.02, "O": 0.44, "Hf": 0.03, "Te": 0.51, "Dy": 0.0}, "threshold_shift_V": -1.615, "largest_force_left_eV_per_angstrom": 0.07, "dopants": {"Dy": {"effective_coordination_number": 6.09, "oxygen_bond_angstrom": 2.287, "share_of_its_oxygens_on_Si": 0.0, "share_of_its_oxygens_on_Hf": 0.85}, "Te": {"effective_coordination_number": 3.04, "oxygen_bond_angstrom": 1.901, "share_of_its_oxygens_on_Si": 0.37, "share_of_its_oxygens_on_Hf": 0.47}}, "Si_O_Si_bridges": 44, "oxygens_on_one_Si": 8, "O_O_bonds": 0}, "structure_from_the_learned_potentials": {"cell_angstrom": [10.5, 10.5, 30.0], "elements": "Si O O Si O O Si O O O O O O O O O O O Si Si O Si O O O O Si Si O O Si O O Si Si O Si O Si Si O O O O Si Si O O O O O O O Si Si O O O Si Si Si O O Si O O O Si O O O Si O Hf Hf O Hf O O O Hf O O Hf O O O O O O Hf Hf Hf O O O O Hf O Hf Hf O O Hf Hf O O Hf O Hf Hf O Hf O Hf O Hf O O O O O Hf O O Hf O O O Hf O O O O O O O O O O O Hf O Hf O O O O Te Dy O O Te O O O Te O O Te Te Te Dy O O O O", "tags": "11011001011100100110111101100100010001010000011110010010001101101000101011122212211221222112121122221112122112222112111122112212112121122122111211111111111111111111111", "positions_angstrom": [[4.16, 9.768, 11.574], [3.433, 6.669, 9.948], [6.627, 9.704, 5.543], [9.251, 1.475, 11.916], [8.732, 2.348, 13.191], [6.718, 4.893, 7.737], [4.509, 2.993, 8.45], [5.922, 2.839, 9.201], [7.6, 8.615, 7.835], [0.184, 0.749, 12.297], [5.329, 6.126, 11.688], [6.916, 8.7, 10.442], [5.556, 5.339, 5.4], [1.045, 4.351, 6.06], [4.261, 9.786, 9.972], [8.348, 3.036, 8.4], [1.243, 9.675, 5.674], [7.129, 4.601, 10.456], [9.966, 6.303, 10.432], [0.204, 8.68, 6.45], [3.804, 8.27, 12.028], [7.154, 9.578, 11.826], [2.933, 0.26, 11.963], [0.586, 7.509, 10.329], [4.457, 6.346, 7.519], [8.039, 0.442, 11.63], [3.83, 6.746, 11.513], [7.862, 9.688, 6.62], [9.864, 2.401, 6.363], [0.101, 4.811, 10.206], [4.021, 10.445, 8.56], [7.293, 3.114, 5.952], [2.915, 6.08, 5.427], [0.417, 3.189, 9.971], [3.371, 5.82, 8.582], [4.822, 3.277, 6.87], [7.117, 3.914, 8.981], [9.247, 9.31, 9.935], [1.555, 5.878, 6.316], [6.085, 4.696, 11.728], [3.652, 4.265, 9.0], [3.831, 10.454, 5.439], [1.917, 5.953, 7.897], [3.85, 1.557, 8.649], [6.113, 4.17, 6.398], [1.527, 0.799, 11.349], [8.738, 6.801, 9.44], [7.008, 4.518, 13.053], [5.625, 10.094, 12.232], [1.891, 1.73, 6.292], [5.171, 9.845, 7.578], [1.604, 2.34, 10.762], [8.015, 0.734, 7.108], [0.844, 2.901, 6.797], [2.124, 5.997, 13.954], [9.223, 9.119, 5.942], [2.683, 10.059, 7.724], [0.941, 3.118, 8.41], [0.304, 8.987, 9.647], [8.071, 8.325, 9.361], [2.395, 0.167, 6.237], [9.279, 6.318, 11.932], [2.854, 2.182, 18.872], [8.362, 2.306, 6.929], [1.228, 10.182, 10.181], [4.749, 7.971, 5.52], [0.517, 7.113, 6.059], [4.431, 6.442, 5.905], [2.58, 0.636, 20.782], [0.293, 8.938, 8.057], [9.593, 2.429, 10.616], [5.069, 9.499, 5.979], [4.848, 5.754, 19.094], [6.697, 2.503, 20.536], [9.089, 0.78, 18.95], [3.812, 9.293, 22.781], [4.929, 7.544, 23.07], [6.294, 0.542, 24.542], [5.221, 7.611, 20.927], [3.81, 5.798, 22.781], [4.927, 0.543, 23.067], [8.334, 6.464, 14.584], [5.912, 1.417, 15.075], [7.593, 9.287, 24.17], [3.812, 2.296, 22.779], [2.501, 7.166, 20.122], [9.062, 5.79, 22.782], [6.338, 2.288, 22.584], [8.737, 0.537, 24.592], [0.246, 2.768, 18.605], [6.185, 2.437, 16.922], [2.344, 9.292, 24.174], [9.052, 7.429, 19.166], [3.488, 4.045, 24.594], [7.736, 7.491, 20.726], [7.767, 2.008, 18.113], [8.737, 4.036, 24.591], [4.927, 4.046, 23.067], [8.742, 7.539, 24.598], [7.589, 2.287, 24.168], [4.058, 0.56, 19.321], [8.418, 9.368, 19.114], [7.794, 0.779, 20.572], [2.342, 2.294, 24.169], [3.969, 5.796, 16.209], [1.046, 4.044, 24.543], [9.064, 9.287, 22.781], [4.195, 7.776, 19.124], [3.076, 1.975, 13.774], [10.181, 7.539, 23.073], [10.177, 4.039, 23.068], [1.093, 9.282, 22.59], [7.592, 5.788, 24.17], [10.384, 7.41, 20.865], [6.795, 9.389, 20.542], [3.493, 7.546, 24.6], [1.416, 2.327, 20.431], [7.655, 4.186, 20.322], [5.277, 0.546, 20.968], [0.002, 0.726, 20.437], [6.34, 9.285, 22.586], [6.3, 7.539, 24.544], [4.001, 3.893, 19.066], [2.319, 4.777, 17.676], [6.296, 4.042, 24.542], [2.341, 5.794, 24.173], [2.997, 9.43, 18.807], [1.088, 2.287, 22.586], [4.879, 3.586, 11.963], [1.145, 5.7, 20.558], [6.34, 5.789, 22.585], [0.512, 6.026, 13.943], [1.09, 5.788, 22.588], [0.067, 3.978, 21.035], [7.434, 6.431, 18.455], [3.488, 0.545, 24.592], [9.061, 2.286, 22.778], [6.501, 9.3, 15.852], [1.05, 7.538, 24.549], [1.046, 0.544, 24.543], [9.992, 0.182, 17.155], [6.495, 5.823, 20.366], [4.569, 7.436, 17.161], [10.178, 0.538, 23.068], [5.414, 2.355, 18.969], [5.586, 5.896, 15.258], [5.542, 9.367, 19.037], [4.809, 0.749, 17.196], [4.988, 10.305, 15.531], [1.462, 9.237, 20.38], [2.859, 4.607, 14.576], [5.146, 3.977, 20.926], [8.479, 4.041, 14.13], [7.864, 8.607, 12.91], [9.102, 7.869, 16.875], [10.443, 5.661, 18.77], [9.462, 7.441, 13.479], [2.713, 6.017, 12.428], [2.489, 4.183, 20.397], [0.122, 8.977, 16.758], [4.298, 3.264, 13.894], [0.484, 4.293, 17.534], [6.872, 7.198, 16.372], [4.779, 3.895, 17.006], [0.425, 8.478, 18.533], [2.715, 7.0, 15.069], [7.52, 3.498, 15.625]]}, "structure_after_r2SCAN": {"cell_angstrom": [10.5, 10.5, 30.0], "elements": "Si O O Si O O Si O O O O O O O O O O O Si Si O Si O O O O Si Si O O Si O O Si Si O Si O Si Si O O O O Si Si O O O O O O O Si Si O O O Si Si Si O O Si O O O Si O O O Si O Hf Hf O Hf O O O Hf O O Hf O O O O O O Hf Hf Hf O O O O Hf O Hf Hf O O Hf Hf O O Hf O Hf Hf O Hf O Hf O Hf O O O O O Hf O O Hf O O O Hf O O O O O O O O O O O Hf O Hf O O O O Te Dy O O Te O O O Te O O Te Te Te Dy O O O O", "tags": "11011001011100100110111101100100010001010000011110010010001101101000101011122212211221222112121122221112122112222112111122112212112121122122111211111111111111111111111", "positions_angstrom": [[4.206, 9.854, 11.6], [3.475, 6.741, 9.888], [6.627, 9.704, 5.543], [9.296, 1.575, 11.933], [8.825, 2.527, 13.156], [6.718, 4.893, 7.737], [4.509, 2.993, 8.45], [5.914, 2.861, 9.22], [7.6, 8.615, 7.835], [0.23, 0.826, 12.307], [5.449, 6.25, 11.554], [6.976, 8.776, 10.471], [5.556, 5.339, 5.4], [1.045, 4.351, 6.06], [4.293, 9.86, 9.994], [8.348, 3.036, 8.4], [1.243, 9.675, 5.674], [7.226, 4.634, 10.421], [10.031, 6.367, 10.415], [0.204, 8.68, 6.45], [3.842, 8.34, 11.988], [7.223, 9.655, 11.86], [2.974, 0.357, 12.001], [0.651, 7.573, 10.31], [4.457, 6.346, 7.519], [8.087, 0.534, 11.665], [3.933, 6.831, 11.434], [7.862, 9.688, 6.62], [9.864, 2.401, 6.363], [0.146, 4.864, 10.192], [4.021, 10.445, 8.56], [7.293, 3.114, 5.952], [2.915, 6.08, 5.427], [0.455, 3.24, 9.971], [3.371, 5.82, 8.582], [4.822, 3.277, 6.87], [7.117, 3.914, 8.981], [9.286, 9.375, 9.927], [1.555, 5.878, 6.316], [6.228, 4.838, 11.709], [3.652, 4.265, 9.0], [3.831, 10.454, 5.439], [1.917, 5.953, 7.897], [3.85, 1.557, 8.649], [6.113, 4.17, 6.398], [1.567, 0.865, 11.351], [8.79, 6.863, 9.443], [7.195, 4.803, 13.007], [5.679, 10.164, 12.251], [1.891, 1.73, 6.292], [5.171, 9.845, 7.578], [1.65, 2.406, 10.768], [8.015, 0.734, 7.108], [0.844, 2.901, 6.797], [2.326, 6.151, 13.862], [9.223, 9.119, 5.942], [2.683, 10.059, 7.724], [0.941, 3.118, 8.41], [0.342, 9.045, 9.644], [8.104, 8.378, 9.373], [2.395, 0.167, 6.237], [9.407, 6.435, 11.93], [3.26, 2.913, 18.594], [8.362, 2.306, 6.929], [1.271, 10.238, 10.186], [4.749, 7.971, 5.52], [0.517, 7.113, 6.059], [4.431, 6.442, 5.905], [2.997, 1.35, 20.496], [0.293, 8.938, 8.057], [9.64, 2.473, 10.593], [5.069, 9.499, 5.979], [5.276, 6.468, 18.71], [7.172, 3.207, 20.21], [9.511, 1.48, 18.682], [4.271, 10.03, 22.464], [5.388, 8.281, 22.752], [6.753, 1.278, 24.225], [5.655, 8.318, 20.598], [4.269, 6.535, 22.464], [5.386, 1.28, 22.75], [8.678, 6.665, 14.56], [6.252, 2.067, 14.825], [8.052, 10.024, 23.853], [4.271, 3.032, 22.462], [2.92, 7.891, 19.795], [9.521, 6.527, 22.464], [6.797, 3.024, 22.266], [9.196, 1.274, 24.275], [0.666, 3.503, 18.295], [6.569, 3.066, 16.74], [2.803, 10.028, 23.857], [9.472, 8.163, 18.831], [3.947, 4.782, 24.276], [8.181, 8.2, 20.394], [8.136, 2.744, 18.013], [9.196, 4.773, 24.274], [5.385, 4.783, 22.75], [9.2, 8.276, 24.281], [8.048, 3.023, 23.851], [4.455, 1.274, 19.057], [8.8, 10.085, 18.769], [8.257, 1.464, 20.33], [2.8, 3.03, 23.852], [4.37, 6.439, 16.029], [1.504, 4.781, 24.226], [9.522, 10.024, 22.464], [4.604, 8.499, 18.811], [3.573, 2.098, 13.982], [10.64, 8.276, 22.756], [10.636, 4.775, 22.751], [1.551, 10.019, 22.273], [8.051, 6.525, 23.853], [10.819, 8.146, 20.524], [7.216, 10.102, 20.229], [3.952, 8.283, 24.283], [1.838, 3.064, 20.13], [8.09, 4.922, 20.012], [5.728, 1.26, 20.66], [0.442, 1.439, 20.118], [6.799, 10.022, 22.269], [6.759, 8.276, 24.226], [4.419, 4.609, 18.834], [2.721, 5.512, 17.468], [6.754, 4.779, 24.224], [2.8, 6.531, 23.856], [3.405, 10.148, 18.497], [1.547, 3.024, 22.268], [5.068, 3.714, 12.024], [1.564, 6.431, 20.243], [6.798, 6.526, 22.268], [0.718, 6.284, 13.873], [1.548, 6.524, 22.27], [0.494, 4.715, 20.702], [7.865, 7.175, 18.1], [3.946, 1.282, 24.275], [9.52, 3.023, 22.46], [6.876, 10.01, 15.579], [1.509, 8.275, 24.231], [1.505, 1.28, 24.226], [10.306, 0.965, 16.812], [6.928, 6.54, 20.038], [4.921, 8.167, 16.824], [10.636, 1.275, 22.751], [5.794, 3.045, 18.725], [5.925, 6.535, 14.994], [5.952, 10.079, 18.73], [5.186, 1.428, 16.945], [5.32, 10.95, 15.303], [1.86, 9.952, 20.047], [2.933, 4.773, 14.557], [5.607, 4.728, 20.607], [8.784, 4.346, 13.909], [7.96, 8.706, 12.944], [9.523, 8.644, 16.368], [10.86, 6.408, 18.424], [9.718, 7.646, 13.397], [2.865, 6.022, 12.324], [2.927, 4.912, 20.153], [0.498, 9.798, 16.38], [4.546, 3.601, 13.976], [0.906, 5.018, 17.227], [7.25, 7.882, 16.034], [5.183, 4.523, 16.752], [0.781, 9.281, 18.153], [2.997, 7.284, 14.786], [7.988, 3.997, 15.526]]}, "notes_on_the_results": {"known_limit": "Where our DFT code holds a lanthanide's 4f shell in the core, it uses pslibrary's PAW files with an added f projector. That projector was set by agreement with VASP, so a repeat in VASP isn't wholly independent. "}, "run_times": ["melt and quench of 2 cells with the learned potential PET-MAD, 64 runs (167 atoms): 2,079 to 9,464 s each on 4 vCPUs (AMD EPYC, Intel Xeon).", "r²SCAN relaxation in our DFT code, 127 runs (167 atoms): 166 to 764 s each on 16 vCPUs (AMD EPYC, Intel Xeon).", "HSE06 single point in our DFT code, 4 runs (167 atoms): 463 to 773 s each on 16 vCPUs (AMD EPYC)."]}